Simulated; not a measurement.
{"material": "amorphous ZrO₂", "defect": "Y in place of Zr", "method": "These results are calculated by density functional theory, in the hybrid HSE06 unless a key names another functional. The film is modelled by 6 periodic cells, with no surface, which were chosen from 12 for a low energy and a wide gap. First the learned potential PET-MAD-S 1.6 quenched them from the melt at about 70 K/ps, with springs to keep hot anions from pairing. r²SCAN then aged each by keeping whichever of over 100 local disturbances lowered it, and r²SCAN+rVV10 relaxed it to zero stress. Plain r²SCAN then relaxed its atoms once more. Each site is a random Zr atom of a cell. The film only relaxes about the defect, and isn't melted or annealed with it, so an impurity that was there during growth may be bonded otherwise. Our plane-wave PAW DFT code relaxed each charge at fixed volume and spin, first in r²SCAN (500 eV) from distorted starts and from the neighbouring charges' structures, and then in HSE06 (450 eV) from the best of those, at Γ. Spin–orbit coupling and zero-point motion are left out. Charged cells have Kumagai and Oba's correction, and vertical levels that of Gake et al., both in our own code, with the film's dielectric constants from perturbation theory in r²SCAN, at Γ in one to three of its cells.", "known_error": "In our tests, mostly on vacancies, H and main-group guests in oxides and nitrides, a site's thermodynamic level in HSE06 moved by 0.05 eV in VASP at the same structures (root mean square), by 0.2 in a cell four times as large, and by 0.2 with 60% more starts, which moved a mean of six sites by 0.1. Most hardly moved, and a few by 1 eV or more. Those starts moved HSE06's vertical levels by 0.4 eV, and formation energies in both HSE06 and r²SCAN by 0.2, apart from two sites in Si₃N₄. Where we compared them, HSE06's gaps of such cells lay from about 1.5 eV under measured ones (SiO₂ and AlN) to about 1 over (Nb₂O₅), so whether a level near an edge is in a real film's gap isn't settled.", "check_against_measurements": "In HSE06, eleven vertical levels in amorphous oxides were 0.9 eV from measured absorption, photoemission and detrapping energies (root mean square), which misses our bar of 0.6, though an absorption also has the attraction that these leave out. The error in a change was 1.2 eV, against 2.1 for predicting none. HSE06's thermodynamic levels in two silicate glasses failed against redox potentials in melts: under 80% of pairs were in order, and changes were worse than predicting none. A melt compensates each charge and these cells don't, and the errors follow the defect's charge, by about 1 eV for each unit.", "definitions": "A level is the Fermi level at which two relaxed charges are equal in energy, whatever barrier lies between them. A vertical level keeps the atoms of its first charge, and has no attraction between electron and hole. Each method's edges are its own highest filled and lowest empty levels of the same cell with nothing added. They can be tail states, and they and the film's own traps can lie on the miscoordinated atoms that a fast quench leaves. U is the level at which a charge gains an electron less that at which it loses one. It is given only at sites where every carrier is on or beside the defect, and the spin on the Y changes in both steps with no bond between anions made or broken, so its mean needn't be the difference of the mean levels. A carrier counts as spread if under about half of it lies in a sphere of 15 atoms' volume. So small a cell can't hold a shallow, hydrogen-like state. A state with no unpaired electron is spin-restricted. Each method has its own state of each charge, which is the lowest that it found, except that one with a spread carrier has to be 0.7 eV lower to count, and one with a carrier trapped elsewhere 0.5 eV. Charges that weren't tried can be lower, as the film itself can trap further carriers. A bond is any contact within 0.45 Å of the covalent radii's sum that no third atom bridges at over 80°. Formation energies have the Fermi level at the method's own valence edge, and exchange atoms with hcp Y and ω-Zr. They leave out what the glass itself gained, where undoing the defect shows a gain. If the Y held all the change, its formal valence would be the charge plus 4. An atom's spin or share is that in its Voronoi cell.", "charges_tried": ["0", "−1"], "site": "3 of 6", "place_angstrom": [5.26, 5.06, 3.3], "bonds_of_the_Zr_that_was_there_in_r2scan": "O at 2.09, O at 2.10, O at 2.11, O at 2.16, O at 2.26, O at 2.28, O at 2.32, O at 2.57 Å", "the_host_cells_atoms_by_number_of_bonds_in_r2scan": {"O": {"2": 2, "3": 44, "4": 26}, "Zr": {"5": 1, "6": 14, "7": 17, "8": 4}}, "structure_before_relaxing_made_from_the_r2scan_host": {"lattice_angstrom": [[10.934, -0.122, 0.162], [-0.114, 11.28, 0.072], [0.161, 0.07, 10.862]], "positions_angstrom": {"O1": [3.13, 9.31, 3.2], "O2": [2.6, 5.38, 9.8], "O3": [5.47, 4.79, 5.38], "O4": [10.8, 6.61, 10.31], "O5": [4.55, 7.03, 3.26], "O6": [2.62, 10.76, 8.12], "O7": [4.6, 0.75, 9.43], "O8": [3.43, 4.46, 2.07], "O9": [6.38, 7.21, 7.99], "O10": [10.29, 1.44, 11.53], "O11": [7.09, 6.42, 3.68], "O12": [6.81, 1.28, 4.74], "O13": [9.45, -0.11, 6.65], "O14": [0.7, 9.49, 3.93], "O15": [7.52, 9.7, 7.96], "O16": [8.4, 7.69, 9.93], "O17": [2.09, 2.19, 8.44], "O18": [2.09, 0.56, 2.9], "O19": [9.95, 2.79, 7.47], "O20": [8.09, 10.7, 4.19], "O21": [4.83, 9.09, 8.9], "O22": [7.8, 10.85, 10.19], "O23": [1.36, 7.56, 6.01], "O24": [4.35, 2.72, 0.36], "O25": [3.5, 4.63, 7.32], "O26": [9.49, 7.07, 3.08], "O27": [10.01, 9.75, 10.71], "O28": [7.24, 2.45, 10.12], "O29": [2.85, 8.97, 0.73], "O30": [9.56, 6.37, 6.43], "O31": [8.59, 5.69, 1.14], "O32": [11.3, 3.45, 9.98], "O33": [6.01, 9.33, 2.89], "O34": [0.92, 5.54, 1.14], "O35": [10.4, 11.09, 2.65], "O36": [4.42, 11.37, 4.52], "O37": [10.81, 5.21, 4.39], "O38": [1.76, 3.09, 3.58], "O39": [4.76, 0.81, 1.92], "O40": [8.69, 3.93, 5.16], "O41": [4.44, 7.04, 6.27], "O42": [0.84, 10.7, 6.16], "O43": [-0.87, 3.77, 2.12], "O44": [10.79, 1.36, 4.8], "O45": [3.03, 5.32, 4.55], "O46": [4.48, 3.01, 3.83], "O47": [6.97, 3.86, 3.37], "O48": [7.43, 1.69, 7.17], "O49": [7.08, 4.29, 7.31], "O50": [3.61, 6.7, 0.73], "O51": [1.58, 7.08, 3.39], "O52": [0.49, 8.33, 1.2], "O53": [8.52, -2.15, 1.88], "O54": [2.6, 1.38, 5.91], "O55": [9.32, 8.7, 5.12], "O56": [7.27, 0.68, 1.59], "O57": [3.28, 9.25, 5.98], "O58": [-0.09, 0.63, 8.6], "O59": [2.0, -0.06, 10.96], "O60": [5.85, 5.12, 1.22], "O61": [8.75, 4.98, 9.45], "O62": [4.89, 2.57, 6.55], "O63": [2.16, 8.43, 9.18], "O64": [5.61, 5.13, 9.49], "O65": [1.75, 2.48, 11.95], "O66": [5.15, 10.12, 0.27], "O67": [11.18, 5.35, 8.0], "O68": [6.61, 9.12, 5.47], "O69": [5.36, 10.92, 7.0], "O70": [6.27, 7.72, 11.27], "O71": [10.48, 8.63, 8.12], "O72": [1.26, 3.57, 6.27], "Zr73": [6.75, 3.14, 5.47], "Zr74": [9.7, 6.71, 8.46], "Zr75": [10.09, 10.6, 4.74], "Zr76": [8.11, 3.04, 8.47], "Zr77": [9.52, 7.8, 0.93], "Zr78": [0.22, 1.96, 2.57], "Zr79": [1.01, 1.56, 10.16], "Zr80": [1.61, 5.07, 3.0], "Zr81": [6.15, 0.06, 3.25], "Zr82": [8.96, -0.27, 1.03], "Zr83": [0.53, 1.47, 6.7], "Zr84": [10.26, 4.59, 0.39], "Zr85": [1.49, 9.95, 1.99], "Zr86": [1.77, 4.26, 8.33], "Zr87": [3.31, 3.48, 5.48], "Zr88": [4.24, 4.82, 10.97], "Zr89": [5.41, 5.53, 7.36], "Zr90": [6.99, 5.89, -0.26], "Zr91": [7.69, 8.39, 3.82], "Zr92": [8.64, 5.02, 3.35], "Zr93": [4.13, 0.97, 7.46], "Zr94": [3.44, 10.21, 9.93], "Zr95": [5.36, 8.72, 6.94], "Zr96": [4.59, 8.38, 1.72], "Zr97": [3.38, 2.28, 2.22], "Zr98": [1.96, 7.23, 10.82], "Zr99": [10.34, 4.45, 6.24], "Zr100": [7.32, 11.15, 6.26], "Zr101": [2.62, 10.86, 4.73], "Zr102": [10.79, 7.36, 4.73], "Zr103": [9.37, 10.25, 8.75], "Zr104": [3.12, 7.51, 4.69], "Zr105": [1.57, 9.12, 7.35], "Zr106": [6.62, 9.15, 9.83], "Zr107": [5.93, 1.19, 10.98], "Y108": [5.26, 5.06, 3.3]}}, "gap_in_hse06_ev": 5.15, "gap_in_r2scan_ev": 3.99, "levels": [{"charges": "0/−1", "above_valence_edge_in_hse06_ev": 0.97, "below_conduction_edge_in_hse06_ev": 4.18, "above_valence_edge_in_r2scan_ev": 0.24, "notes_on_hse06": ["Here the spin changes on the atoms beside the Y, and hardly on the Y itself."]}], "vertical_levels": [{"from_charge": "0", "to_charge": "−1", "above_valence_edge_in_hse06_ev": 2.77, "below_conduction_edge_in_hse06_ev": 2.38}], "states_in_hse06": [{"charge": "0", "unpaired_electrons": 1, "carriers": "on or beside the defect", "lowest_of_the_charges_tried_at_fermi_levels": "below 0.97 eV", "formation_energy_in_r2scan_ev": 2.31, "bonds_of_the_added_Y": "O at 2.21, O at 2.23, O at 2.23, O at 2.25, O at 2.34, O at 2.34, O at 2.52, O at 2.74 Å", "atoms_with_most_spin": [{"atom": "O11", "spin": 0.58, "from_the_added_atom_angstrom": 2.7, "bonds": "Zr at 2.09, Zr at 2.14, Y at 2.74 Å"}, {"atom": "O26", "spin": 0.4, "from_the_added_atom_angstrom": 4.7, "bonds": "Zr at 2.19, Zr at 2.28, Zr at 2.35, Zr at 2.48 Å"}], "other_minima": [{"uncorrected_energy_over_this_in_hse06_ev": -0.21, "unpaired_electrons": 1, "carriers": "some trapped elsewhere in the film"}, {"uncorrected_energy_over_this_in_hse06_ev": 0.54, "unpaired_electrons": 1}], "unpaired_electrons_tried_in_either_method": [1], "starts": {"HSE06": 4, "r²SCAN": 9}, "largest_force_ev_per_angstrom": 0.025, "relaxed_positions_of_atoms_that_moved_over_0.15_angstrom": {"O5": [4.64, 7.18, 3.34], "O11": [7.44, 6.52, 3.75], "Zr91": [7.69, 8.59, 3.85], "Zr92": [8.74, 4.86, 3.37]}}, {"charge": "−1", "unpaired_electrons": 0, "lowest_of_the_charges_tried_at_fermi_levels": "above 0.97 eV", "formation_energy_in_r2scan_ev": 2.54, "correction_included_in_hse06_ev": 0.08, "bonds_of_the_added_Y": "O at 2.21, O at 2.22, O at 2.23, O at 2.27, O at 2.41, O at 2.41, O at 2.42, O at 2.58 Å", "unpaired_electrons_tried_in_either_method": [0], "starts": {"HSE06": 1, "r²SCAN": 7}, "largest_force_ev_per_angstrom": 0.02, "relaxed_positions_of_atoms_that_moved_over_0.15_angstrom": {"O5": [4.54, 7.18, 3.31]}}]}